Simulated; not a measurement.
{"formula": "BaWO4", "space_group": "I4_1/a", "property": "the electronic and static permittivities, Born charges and optical vibrations at Γ", "method": {"name": "the dielectric response, starting from the crystal as relaxed in r²SCAN+rVV10", "program": "our DFT code", "run_in": "r²SCAN+rVV10", "as_run": ["Our DFT code calculated the response to a field by perturbation theory in r²SCAN, and the vibrations at Γ from displacements in r²SCAN+rVV10, for the relaxed crystal."], "by_quantity": ["birefringence: r²SCAN, of the electrons alone, at long wavelengths; in size", "electronic permittivity: r²SCAN", "refractive index: r²SCAN, of the electrons alone, at long wavelengths"], "in_general": "Perturbation theory gives the electronic permittivity and, except in most magnets, the Born charges. Where it can't take the ground state's functional, another stands in. Harmonic vibrations give the ions' part. Against measurements, r²SCAN's electronic permittivity was typically 5% off (HSE06's 2%), at worst 31% high or 66% low, and the top frequency 3%. Across 120 crystals, r²SCAN's static permittivity was typically 4% off below 20, and 21% above. Our DFT code gives the electrons' response and force constants. A repeat uses VASP. Our own scripts take slopes where runs give only forces or Berry phases, impose symmetry and sum rules, find the modes, and apply Gonze and Lee's formulas."}, "notes": ["Our DFT code calculated the response to a field by perturbation theory in r²SCAN, and the vibrations at Γ from displacements in r²SCAN+rVV10, for the relaxed crystal."], "values": {"electronic_permittivity": "3.32 (in r²SCAN)", "static_permittivity": 8.5, "refractive_index": "1.821 (in r²SCAN)", "birefringence": "0.001 (in r²SCAN)", "lowest_optical_vibration_at_Γ_in_cm⁻¹": 61, "highest_vibration_at_Γ_without_the_longitudinal_shift_in_cm⁻¹": 940, "highest_vibration_at_Γ_with_the_longitudinal_shift_in_cm⁻¹": 940}, "structure": {"origin_choice": 2, "cell": {"a": 5.613, "c": 12.58}, "sites": [["Ba", "4a", 0, 0.25, 0.125], ["W", "4b", 0, 0.25, 0.625], ["O", "16f", 0.1277, 0.0197, 0.7043]], "relaxed_in": "r²SCAN+rVV10", "starting_structure": "a calculated one from the Materials Project"}, "notes_on_the_results": {"notes": ["Electronic permittivity ε∞, with the ions held: 3.31 in the plane of a and b and 3.32 along c, with a mean of 3.32. Well below the gap and above the vibrations, the mean gives a refractive index of 1.821, and the birefringence is 0.001, with the higher index for a field along c.", "Born charges in e, as means over directions: Ba +3.01, W +4.08, O −1.77 (principal values −3.24, −1.17 and −0.91).", "Static permittivity, with the ions free and the cell held: 9.14 in the plane of a and b and 7.37 along c, with a mean of 8.55. Of the 5.23 that the ions add to the mean, 2.40 comes from the vibration at 102 cm⁻¹ (kinetic energy 60% O and 32% Ba), 0.74 from that at 122 cm⁻¹ (63% Ba and 31% W) and 0.59 from that at 140 cm⁻¹ (46% O, 32% Ba and 21% W). The polar vibrations' mean frequency, weighted by what each adds and taken over inverse squares, is 128 cm⁻¹.", "Optical vibrations at Γ, without the longitudinal shift, run from 61 to 940 cm⁻¹, and number 33. The lowest one's kinetic energy is 73% W, 15% O and 13% Ba, and the highest one's 100% O. With the field that a long polar wave brings, the polar vibrations reach 905 cm⁻¹ at most, so the highest frequency is still the 940 of one that isn't polar."]}, "run_times": {"this_calculation": ["Our DFT code, r²SCAN+rVV10 finite-difference Γ-point phonons with their ground state (12 atoms, 4×4×4 k-mesh): 3.3 min on 16 vCPUs (Intel Xeon).", "Our DFT code, r²SCAN DFPT permittivity and Born charges with their ground state (12 atoms, 4×4×4 k-mesh): 96 s on 16 vCPUs (Intel Xeon).", "Together these used 78 vCPU-minutes."]}}